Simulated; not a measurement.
{"formula": "Ba3Ca2As4", "space_group": "C2/m", "property": "band gap", "method": {"name": "HSE06, without phonons or spin–orbit coupling, but for the values that name the coupling", "program": "dft", "known_error": "In our tests on 27 semiconductors to which it gave under 1 eV, HSE06 missed the measured gap by 0.2 eV on average."}, "notes": ["The change that spin–orbit coupling makes to the gap is from HSE06 made self-consistent with it.", "Coordinates of k are in the reciprocal axes of the conventional cell."], "caution": "The crystal's structure or ground state is in some doubt; see the notes after the results.", "values": {"band_gap_eV": 0.33, "gap_type": "indirect", "valence_top_at": "zone-boundary point k = (1, 0, −0.5)", "conduction_bottom_at": "zone-boundary point k = (0, 0, 0.5)", "least_direct_gap_eV": 0.4, "least_direct_gap_at": "zone-boundary point k = (0, 0, 0.5)", "band_gap_with_spin_orbit_eV": 0.31, "least_direct_gap_with_spin_orbit_eV": 0.38}, "structure": {"cell": {"a": 17.297, "b": 4.928, "c": 7.199, "beta": 108.87}, "sites": [["Ba", "2a", 0, 0, 0], ["Ba", "4i", 0.138, 0, 0.5602], ["Ca", "4i", 0.3302, 0, 0.0014], ["As", "4i", 0.2109, 0, 0.2013], ["As", "4i", 0.4937, 0, 0.3224]], "relaxed_in": "r²SCAN+rVV10", "starting_structure": "a calculated one from the Alexandria database"}, "ground_state": {"method": "r²SCAN+rVV10", "program": "dft", "energy_above_hull_meV_per_atom": 51, "band_gap_eV": 0.0, "magnetic_order": "none"}, "notes_on_the_results": {"notes": ["The remaining notes are on the crystal's structure and ground state.", "The ground state's bands, in r²SCAN+rVV10, touch or overlap only slightly, and that functional can close a real gap."]}, "run_times": {"this_property": ["HSE06 single point with band energies, 7 runs (9 atoms): from 14 s (16 k-points, bands at 4 k-points) to 28 s (72 k-points, bands at 5 k-points) on 16 vCPUs (AMD EPYC), summing to 2.4 min.", "r²SCAN+SOC single point with band energies (9 atoms, 48 k-points, with a search for the band edges over many further k-points): 24 s on 16 vCPUs (AMD EPYC).", "HSE06+SOC single point with band energies, 3 runs (9 atoms, 36 k-points): from 91 s (bands at 2 k-points) to 2.1 min (bands at 5 k-points) on 32 vCPUs (AMD EPYC), summing to 5.3 min.", "r²SCAN single point, 2 runs (9 atoms): 8 s (36 k-points) and 17 s (144 k-points) on 4 vCPUs (AMD EPYC).", "r²SCAN single point with band energies (9 atoms, 100 k-points, bands at 143 k-points): 8 s on 16 vCPUs (AMD EPYC).", "r²SCAN single point with band energies (9 atoms, 100 k-points, bands at 32 k-points): 18 s on 4 vCPUs (AMD EPYC).", "Together these used 3.7 vCPU-hours."]}}